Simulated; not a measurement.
{"formula": "Sr5Sn2Bi", "space_group": "I4/mcm", "property": "relaxed structure and formation energy", "method": {"name": "r²SCAN", "program": "dft", "known_error": "On alloys and other crystals with few anions or none in our tests, it missed measured formation enthalpies by 0.05 eV per atom and volumes by 1.5% on average. Its competing phases and elements may have used any of our builds. Put on one zero, their energies agreed within 0.13 meV per atom in nine of ten, but about one magnetic run in fifty ended in another state."}, "notes": ["A learned potential took the relaxation's first steps, and DFT finished it. No distortion of lower symmetry was looked for, except any that an order of spins or orbitals brings, so the crystal may be unstable against one.", "The values with spin–orbit coupling rest on a further run, with no atom moved and the spins started along c. All the others leave it out.", "Without spin–orbit coupling, which lowers free atoms of Tl, Pb, Bi and Po, the cohesive energy is too high.", "A label such as Sr1 counts that element's sites, in the structure's order.", "The formation energy is relative to fcc Sr (ferromagnetic in r²SCAN, unlike the real metal; the moments lower that metal by about 8 meV per Sr atom), grey Sn and rhombohedral Bi.", "Our list of phases has no other structure of this formula, so none was compared.", "Its gap is called direct or indirect in the zone of the magnetic cell, which is twice as large as the crystal's primitive cell and folds its bands.", "Without spin–orbit coupling, the gap in r²SCAN of a compound of Pb, Bi or Po can be far wider than the real one, as it is in PbTe and Bi₂Te₃.", "r²SCAN can choose the wrong magnetic order, or give one to a crystal that really has none."], "caution": "Some of these results are doubtful; see the notes after them.", "structure": {"cell": {"a": 8.676, "c": 16.046}, "sites": [["Sr", "4c", 0, 0, 0], ["Sr", "16l", 0.1691, 0.6691, 0.1435], ["Sn", "8h", 0.3776, 0.8776, 0], ["Bi", "4a", 0, 0, 0.25]], "relaxed_in": "r²SCAN", "before_relaxation": {"source": "a calculated one from the Alexandria database", "space_group": "I4/mcm", "cell": {"a": 8.692, "c": 16.141}, "sites": [["Sr", "4c", 0, 0, 0], ["Sr", "16l", 0.1692, 0.6692, 0.1437], ["Sn", "8h", 0.3768, 0.8768, 0], ["Bi", "4a", 0, 0, 0.25]]}}, "values": {"formation_energy_eV_per_atom": -0.879, "energy_above_hull_meV_per_atom": 0, "cohesive_energy_eV_per_atom": 3.1, "band_gap_eV": 0.33, "gap_is_direct": true, "least_direct_gap_eV": 0.33, "density_g_per_cm3": 4.86, "volume_Å3_per_atom": 37.74, "magnetic_order": "antiferromagnetic", "kind_of_order_is_decided_in_this_method": true, "net_moment_μB_per_formula_unit": 0.0, "formation_energy_with_spin_orbit_eV_per_atom": -0.87, "band_gap_with_spin_orbit_eV": 0.3, "dimensions_of_bonding": 3, "is_polar": false, "nearest_neighbours_Å": {"Sn–Sn": 3.0, "Sr–Sn": 3.44, "Sr–Bi": 3.65}, "neighbours": {"Sr1": "4 Sn at 3.44 Å, 8 Sr at 3.96 Å and 2 Bi at 4.01 Å", "Sr2": "3 Sn at 3.44 Å, 2 Bi at 3.65 Å and 4 Sr (1 at 3.95, 2 at 3.96 and 1 at 4.15 Å)", "Sn": "1 Sn at 3.00 Å and 8 Sr at 3.44 Å", "Bi": "10 Sr (8 at 3.65 and 2 at 4.01 Å)"}, "lowest_mixture_of_other_formulas": [{"formula": "Sr2Sn", "space_group": "Pnma", "share_of_atoms": 0.562, "formation_energy_eV_per_atom": -0.753, "structure_is_from": "the Materials Project"}, {"formula": "Sr3Bi2", "space_group": "R-3", "share_of_atoms": 0.312, "formation_energy_eV_per_atom": -1.116, "structure_is_by_analogy": true}, {"formula": "SrSn", "space_group": "Cmcm", "share_of_atoms": 0.125, "formation_energy_eV_per_atom": -0.795, "structure_is_from": "the Materials Project"}], "energy_above_that_mixture_meV_per_atom": -7}, "notes_on_the_results": {"notes": ["The hull is built from a list of measured and predicted phases of these elements, in the same method. Most of those were relaxed by a learned potential and then loosely by DFT, which in a few left the potential's cell as it was. Unlike the crystal, the competing phases and elements weren't searched for opposed orders of spins that no one atom holds, which could lower some of them.", "The relaxed crystal is itself among the listed phases, one from Alexandria.", "Each spin is spread over several atoms or lies between them. The spin density's absolute value adds up to 0.90 μB per formula unit, and the moments within atomic spheres, without their signs, to 0.21. The state that counts as parallel spins has a net moment of 0.96 μB per formula unit.", "Spin–orbit coupling changes the gap by at most a third, and on average narrows the direct gaps by under a third of the least one, so the bands are taken not to be inverted by it. Its band edges weren't searched for again with spin–orbit coupling, so its gap with that may be too wide."]}, "run_times": {"relaxation_and_ground_state": ["The learned potential PET-MAD, first guess at the structure, which DFT may not use (16 atoms): 17 s on 4 vCPUs (AMD EPYC).", "r²SCAN single point, 9 runs (16 atoms): from 13 s (75 k-points, light settings) to 2.9 min (75 k-points, spin-polarised, light settings) on 4 vCPUs, summing to 10 min.", "r²SCAN relaxation (16 atoms, 75 k-points, spin-polarised, 7 steps): 29 s on 16 vCPUs (AMD EPYC).", "r²SCAN relaxation, 2 runs (16 atoms): 73 s (75 k-points, 5 steps) and 88 s (147 k-points, spin-polarised, 2 steps) on 4 vCPUs (Intel Xeon Platinum 8488C).", "r²SCAN relaxation (16 atoms, 147 k-points, 2 steps): 3 s on one H100 GPU.", "r²SCAN single point, 15 runs (spin-polarised): from 32 s (16 atoms, 32 k-points, light settings) to 6.8 min (32 atoms, 32 k-points, light settings) on 4 vCPUs (Intel Xeon), summing to 35 min.", "r²SCAN single point, 2 runs (32 atoms, 108 k-points, spin-polarised): 1.9 to 9.7 min each on 16 vCPUs (Intel Xeon).", "r²SCAN relaxation (32 atoms, 72 k-points, spin-polarised, 3 steps): 2.4 min on 16 vCPUs (Intel Xeon).", "r²SCAN single point with band energies (32 atoms, 72 k-points, bands at 30 k-points, spin-polarised): 2.3 min on 16 vCPUs (Intel Xeon).", "r²SCAN single point with band energies, 2 runs (32 atoms, spin-polarised): 88 s (18 k-points, bands at 11 k-points) and 4.8 min (72 k-points, bands at 12 k-points) on 4 vCPUs (Intel Xeon).", "r²SCAN+SOC single point with band energies (32 atoms, 18 k-points, bands at 11 k-points): 17 min on 16 vCPUs (Intel Xeon).", "Together these used 13 vCPU-hours and 3 s of an H100."]}}